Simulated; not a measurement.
{"material": "Cmcm HfSi₂(021) on Pm-3m SrTl(110)", "family": "joints between two conductors", "design": {"substrate": "SrTl", "film": "HfSi2", "fit": 1}, "method": "One abrupt interface between two stoichiometric slabs in vacuum, at 0 K, with the film strained to the substrate. Indices are on the axes of each space group's standard setting. Each crystal was relaxed beforehand in r²SCAN+rVV10 in VASP. The learned potential PET-MAD ranked its faces and endings, and with D3 chose the arrangement, and but for magnetic metals and some other magnets set the film's thinning and inner displacements and each slab's far face, which DFT holds as they are. r²SCAN+rVV10 in our DFT code (PAW, 480 eV, dipole correction) relaxed up to 6 Å on each side of the interface, and the same atoms of each slab alone, for up to three pairs of endings. The values are those of the pair with the highest work of separation less the cost of its two cuts, which is the potential's less what the bare slabs gain in DFT.", "check_against_measurements": {"summary": "The works were compared with published values for 30 pairs. The 6 pairs of solid elements, whose values rest on estimated surface energies, were 0.27 J/m² off (root mean square), but the 24 of a metal on a carbide, nitride or boride, mostly measured as liquid drops and then raised by 28% (the median by which the solid metals' calculated surface energies exceed their liquids' measured surface tensions), were 1.3 J/m² too high on average, and their differences hardly beat predicting none (1.15 against 1.26 J/m²). The work functions of 41 faces, nearly all of elements, were 0.31 eV off, and 0.11 eV too low on average. Works between other compounds, and the distance, are unchecked. About a fifth of the library was added after this comparison: most of its magnets, ordered alloys and semimetals, every crystal of over 24 atoms, and those with Pr, Nd or a noble gas.", "properties": {"work of separation": {"bar": "missed, with an error in a change of 1.18 J/m², against a bar of 0.45 and 1.44 for predicting no change", "least_change_taken_as_resolved": "1.45 J/m²"}, "contact potential": {"bar": "missed, with an error in a change of 0.41 eV, against a bar of 0.30 and 0.82 for predicting no change", "least_change_taken_as_resolved": "0.45 eV"}}}, "warnings": ["Nothing tests how far the two crystals would react in time, or whether this interface could be grown. Other faces, endings or oxygen contents can give very different values."], "substrate": {"formula": "SrTl", "space_group": "Pm-3m", "lattice_lengths_A": [4.033, 4.033, 4.033], "face": "(110)", "cells_in_the_ending": 1, "outer_planes_before_relaxing": "SrTl, SrTl at 2.9 Å", "on_the_relaxed_bare_face": "each element's outermost atom lies at a depth of 0.0 Å for Sr and 0.2 Å for Tl", "bare_work_function_eV": 3.14}, "film": {"formula": "HfSi2", "space_group": "Cmcm", "lattice_lengths_A": [3.649, 14.542, 3.638], "face": "(021)", "cells_in_the_ending": 1, "outer_planes_before_relaxing": "Si, Si at 0.3 Å, Hf₂ at 1.2 Å, Si at 2.0 Å", "on_the_relaxed_bare_face": "each element's outermost atom lies at a depth of 0.0 Å for Si and 1.1 Å for Hf", "note": "The lattice lengths are the unstrained crystal's, and the bare levels the strained film's.", "bare_work_function_eV": 4.95}, "fit": "3 cells of HfSi₂(021) on 4 of SrTl(110), with [3-12] along [1-12], in 92.0 Å² and 112 atoms; the film is strained by +4.2% and −0.8% in the plane and −1.2% along its normal", "values": {"work_of_separation_J_per_m2": 1.6, "shortest_distance_across_A": 2.6, "contact_potential_eV": 1.81}, "standard_errors": {}, "definitions": {"work_of_separation_J_per_m2": "The energy to part the interface into two relaxed slabs, with the film still strained.", "shortest_distance_across_A": "The shortest distance between an atom of the substrate and one of the film.", "contact_potential_eV": "The film's work function less the substrate's, on the bare faces that join."}, "search": ["the learned potential PET-MAD, with D3's dispersion, relaxed 32 placings, and has a work of separation of 1.75 J/m² for this one", "SrTl ends, before relaxing and in one cell of its face, in SrTl, SrTl at 2.9 Å", "HfSi₂ ends, before relaxing and in one cell of its face, in Si, Si at 0.3 Å, Hf₂ at 1.2 Å, Si at 2.0 Å"], "other_endings": [], "bonding": "shortest distance across 2.60 Å (Si–Tl, the film's atom first); contacts within 1.17 times their covalent radii and 0.7 Å of both atoms' shortest: Si–Tl 7.6 per nm² at 2.60–2.98 Å, Si–Sr 6.5 per nm² at 2.92–3.36 Å, Hf–Tl 2.2 per nm² at 3.45–3.53 Å, Hf–Sr 2.2 per nm² at 3.55 Å", "structure": {"cell_A": [[8.066, 5.704, 0.0], [-8.066, 5.704, 0.0], [0.0, 0.0, 40.32]], "symbols": "Sr Tl Sr Tl Sr Tl Sr Tl Sr Tl Sr Tl Sr Tl Sr Tl Sr Tl Sr Tl Sr Tl Sr Tl Sr Tl Sr Tl Sr Tl Sr Tl Sr Tl Sr Tl Sr Tl Sr Tl Si Si Hf Hf Si Si Si Si Hf Hf Si Si Si Si Hf Hf Si Si Si Si Hf Hf Si Si Si Si Hf Hf Si Si Si Si Hf Hf Si Si Si Si Hf Hf Si Si Si Si Hf Hf Si Si Si Si Hf Hf Si Si Si Si Hf Hf Si Si Si Si Hf Hf Si Si Si Si Hf Hf Si Si", "substrate_atoms": 40, "positions_from_the_learned_potential_A": [[-4.03, 5.71, 7.4], [-2.02, 8.57, 7.61], [4.03, 2.85, 10.4], [-2.01, 5.71, 10.22], [-4.03, 5.7, 13.2], [-2.02, 8.56, 13.2], [-4.02, 8.56, 16.0], [-1.89, 5.66, 15.98], [-3.94, 5.64, 18.68], [-2.05, 8.55, 19.09], [-0.0, 0.01, 7.4], [2.01, 2.87, 7.61], [-0.0, 2.85, 10.4], [-6.05, 5.71, 10.22], [0.0, 0.0, 13.2], [2.02, 2.85, 13.2], [0.03, 2.85, 16.02], [-6.18, 5.67, 16.03], [0.01, 0.52, 19.17], [2.46, 2.86, 18.96], [-0.0, 5.71, 7.4], [2.01, 8.57, 7.61], [-0.0, 8.56, 10.4], [2.02, 5.71, 10.22], [0.0, 5.7, 13.2], [2.02, 8.56, 13.2], [-0.08, 8.55, 16.13], [1.9, 5.73, 16.02], [0.02, 5.21, 19.15], [1.29, 8.57, 19.07], [4.03, 5.71, 7.4], [-2.02, 2.87, 7.61], [4.03, 8.56, 10.4], [6.05, 5.71, 10.22], [4.03, 5.7, 13.2], [-2.02, 2.85, 13.2], [3.99, 8.55, 16.0], [6.18, 5.74, 15.98], [4.15, 5.76, 18.69], [-2.43, 2.86, 18.92], [-0.25, 10.46, 32.92], [4.08, 4.76, 32.45], [1.44, 8.56, 31.83], [-1.98, 8.56, 31.63], [3.36, 2.86, 31.01], [-0.07, 10.46, 30.6], [5.78, 4.76, 29.72], [2.49, 8.56, 29.29], [-0.19, 8.56, 28.65], [-3.69, 8.56, 28.38], [-6.4, 4.77, 27.74], [6.42, 4.76, 27.38], [4.21, 4.75, 26.48], [0.88, 8.56, 26.11], [-1.82, 8.56, 25.46], [-5.3, 4.74, 25.21], [0.07, 10.45, 24.55], [4.82, 4.73, 24.14], [2.68, 8.56, 23.24], [-0.8, 8.56, 22.82], [-3.53, 8.56, 22.21], [1.16, 10.37, 22.06], [6.48, 4.7, 21.32], [2.72, 4.78, 21.0], [-0.25, 6.66, 32.92], [-3.98, 6.66, 32.45], [1.44, 4.76, 31.83], [-1.98, 4.76, 31.63], [-4.71, 4.76, 31.01], [-0.07, 6.66, 30.6], [-2.29, 6.66, 29.72], [2.49, 4.76, 29.29], [-0.19, 4.76, 28.65], [-3.69, 4.76, 28.38], [1.67, 6.67, 27.74], [-1.65, 6.66, 27.38], [-3.86, 6.66, 26.48], [0.88, 4.77, 26.11], [-1.81, 4.78, 25.45], [2.76, 6.68, 25.21], [0.07, 6.68, 24.55], [-3.25, 6.69, 24.14], [2.56, 4.78, 23.32], [-0.74, 4.79, 22.84], [-3.45, 4.79, 22.27], [1.16, 6.75, 22.06], [-1.58, 6.71, 21.32], [-5.34, 6.64, 21.01], [-0.25, 2.86, 32.92], [-3.98, 2.86, 32.45], [-6.63, 6.66, 31.83], [6.09, 6.66, 31.63], [3.36, 6.66, 31.01], [-0.07, 2.86, 30.6], [-2.29, 2.86, 29.72], [-5.57, 6.66, 29.29], [-0.19, 0.96, 28.65], [4.37, 6.66, 28.38], [1.67, 2.87, 27.74], [-1.65, 2.86, 27.38], [-3.86, 2.85, 26.48], [0.88, 0.94, 26.11], [6.25, 6.64, 25.45], [2.74, 2.86, 25.21], [0.04, 2.86, 24.57], [-3.2, 2.86, 24.16], [-5.51, 6.64, 23.32], [-0.74, 0.91, 22.84], [4.61, 6.62, 22.27], [1.14, 2.85, 22.11], [-1.48, 2.86, 21.42], [3.19, 8.56, 20.89]], "relaxed_positions_A": [[-4.03, 5.71, 7.4], [-2.02, 8.57, 7.61], [4.03, 2.85, 10.4], [-2.01, 5.71, 10.22], [-4.03, 5.7, 13.2], [-2.02, 8.56, 13.2], [-4.01, 8.55, 15.98], [-1.93, 5.68, 15.9], [-3.9, 5.71, 18.65], [-1.95, 8.55, 19.05], [-0.0, 0.01, 7.4], [2.01, 2.87, 7.61], [-0.0, 2.85, 10.4], [-6.05, 5.71, 10.22], [0.0, 0.0, 13.2], [2.02, 2.85, 13.2], [0.03, 2.85, 15.96], [-6.12, 5.67, 15.95], [-0.01, 0.54, 19.13], [2.51, 2.86, 19.0], [-0.0, 5.71, 7.4], [2.01, 8.57, 7.61], [-0.0, 8.56, 10.4], [2.02, 5.71, 10.22], [0.0, 5.7, 13.2], [2.02, 8.56, 13.2], [-0.06, 8.55, 16.1], [1.95, 5.74, 15.95], [-0.01, 5.18, 19.12], [1.31, 8.56, 18.98], [4.03, 5.71, 7.4], [-2.02, 2.87, 7.61], [4.03, 8.56, 10.4], [6.05, 5.71, 10.22], [4.03, 5.7, 13.2], [-2.02, 2.85, 13.2], [4.02, 8.55, 16.04], [6.13, 5.72, 15.9], [4.18, 5.7, 18.65], [-2.66, 2.85, 19.24], [-0.29, 10.46, 32.97], [4.05, 4.76, 32.5], [1.41, 8.56, 31.88], [-2.01, 8.56, 31.68], [3.32, 2.86, 31.06], [-0.1, 10.46, 30.65], [5.75, 4.76, 29.77], [2.46, 8.56, 29.34], [-0.23, 8.56, 28.71], [-3.73, 8.56, 28.43], [-6.43, 4.77, 27.79], [6.39, 4.76, 27.43], [4.17, 4.75, 26.53], [0.85, 8.56, 26.14], [-1.85, 8.56, 25.49], [-5.33, 4.74, 25.24], [0.04, 10.45, 24.58], [4.8, 4.74, 24.17], [2.66, 8.56, 23.28], [-0.82, 8.56, 22.82], [-3.53, 8.56, 22.21], [1.17, 10.4, 22.1], [6.5, 4.72, 21.34], [2.73, 4.77, 21.01], [-0.29, 6.66, 32.97], [-4.01, 6.66, 32.5], [1.41, 4.76, 31.88], [-2.01, 4.76, 31.68], [-4.74, 4.76, 31.06], [-0.1, 6.66, 30.65], [-2.32, 6.66, 29.77], [2.46, 4.76, 29.34], [-0.23, 4.76, 28.71], [-3.73, 4.76, 28.43], [1.64, 6.67, 27.79], [-1.68, 6.66, 27.43], [-3.89, 6.65, 26.53], [0.84, 4.76, 26.14], [-1.84, 4.77, 25.51], [2.73, 6.67, 25.24], [0.04, 6.68, 24.58], [-3.27, 6.68, 24.17], [2.57, 4.77, 23.34], [-0.75, 4.81, 22.87], [-3.45, 4.77, 22.28], [1.17, 6.72, 22.1], [-1.57, 6.69, 21.34], [-5.33, 6.64, 21.01], [-0.29, 2.86, 32.97], [-4.01, 2.86, 32.5], [-6.66, 6.66, 31.88], [6.05, 6.66, 31.68], [3.32, 6.66, 31.06], [-0.1, 2.86, 30.65], [-2.32, 2.86, 29.77], [-5.61, 6.66, 29.34], [-0.23, 0.96, 28.71], [4.34, 6.66, 28.43], [1.64, 2.86, 27.79], [-1.68, 2.86, 27.43], [-3.89, 2.85, 26.53], [0.84, 0.95, 26.14], [6.22, 6.64, 25.51], [2.72, 2.86, 25.23], [0.02, 2.86, 24.6], [-3.22, 2.86, 24.19], [-5.49, 6.64, 23.34], [-0.75, 0.9, 22.87], [4.62, 6.65, 22.28], [1.15, 2.86, 22.17], [-1.42, 2.86, 21.52], [3.1, 8.56, 20.94]], "largest_force_eV_per_A": 0.021}, "run_times": ["structure search with the learned potential PET-MAD and D3 (112 atoms): 172 s on 16 vCPUs (AMD EPYC).", "r²SCAN+rVV10 relaxation of a slab in our DFT code, 3 runs (40 to 112 atoms): 42 to 182 s each on 16 vCPUs (AMD EPYC).", "r²SCAN+rVV10 single point of a slab in our DFT code, 3 runs (40 to 112 atoms): 34 to 273 s each on 16 vCPUs (AMD EPYC)."]}